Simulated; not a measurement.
{"formula": "CaO2", "space_group": "Pna2_1", "property": "dielectric response", "method": {"name": "r²SCAN perturbation theory, at 0 K", "program": "dft", "known_error": "In our tests against measurements, in r²SCAN, electronic permittivities of main-group and closed-shell compounds were typically 4% too high (65 crystals), and static ones under 20 were 4% off (85, mostly measured at room temperature)."}, "notes": ["The indices and the reflectance, at normal incidence, hold well below the gap and above the vibrations, and the polarisability is by Clausius and Mossotti's relation. A single permittivity is a mean over directions, and the single index and the reflectance follow from the mean electronic permittivity. The principal indices are listed lowest first, and the birefringence is their spread.", "Tensors have x along a and y in the plane of a and b, and a Born tensor is that of the atom at its site's listed position, with a row for each direction of the field. An element's sites are numbered in the structure's order.", "The listed frequencies are harmonic, at Γ and transverse, with each degenerate set given once. Stability away from Γ wasn't calculated.", "The static permittivity is for a cell that keeps its shape, so it leaves out any part from a piezoelectric strain.", "The remaining notes are on the crystal's structure and ground state.", "The gap in r²SCAN is typically 20 to 30% too narrow, by our tests."], "structure": {"cell": {"a": 7.035, "b": 3.581, "c": 5.908}, "sites": [["Ca", "4a", 0.1264, 0.1534, 0], ["O", "4a", 0.081, 0.3492, 0.3933], ["O", "4a", 0.1653, 0.1592, 0.5946]], "relaxed_in": "r²SCAN", "starting_structure": "a calculated one from the Open Quantum Materials Database"}, "values": {"static_permittivity": 8.76, "electronic_permittivity": 3.21, "ionic_permittivity": 5.55, "refractive_index": 1.79, "principal_refractive_indices": [1.762, 1.775, 1.836], "birefringence": 0.075, "reflectance_below_the_gap": 0.08, "electronic_polarisability_Å3_per_formula_unit": 3.77, "static_permittivity_tensor": [[8.63, 0, 0], [0, 8.26, 0], [0, 0, 9.39]], "electronic_permittivity_tensor": [[3.15, 0, 0], [0, 3.1, 0], [0, 0, 3.37]], "born_charges_e": [{"site": "Ca", "mean": 2.42, "tensor": [[2.52, 0.01, 0.17], [0.01, 2.46, -0.08], [-0.09, 0.09, 2.28]]}, {"site": "O1", "mean": -1.25, "tensor": [[-1.31, -0.09, 0], [-0.12, -1.23, -0.03], [0.04, -0.03, -1.22]]}, {"site": "O2", "mean": -1.17, "tensor": [[-1.21, -0.16, 0.22], [-0.14, -1.23, -0.07], [0.17, -0.08, -1.06]]}], "infrared_active_frequencies_cm-1": [139, 182, 184, 184, 208, 231, 248, 261, 266, 277, 283, 302, 313, 314, 324, 330, 338, 345, 360, 361, 399, 866, 882, 888], "permittivity_that_each_adds": [0.0, 0.01, 0.0, 0.03, 0.22, 1.09, 0.15, 0.25, 0.1, 0.86, 0.66, 0.83, 0.01, 0.62, 0.5, 0.04, 0.01, 0.03, 0.0, 0.11, 0.03, 0.0, 0.0, 0.0], "other_optical_frequencies_cm-1": [139, 177, 233, 267, 298, 311, 339, 404, 871], "highest_polar_longitudinal_frequency_cm-1": 888}, "measured": ["Measured on CaO2 (tetragonal, I4/mmm): refractive index 1.895 (at 589 nm)."], "ground_state": {"method": "r²SCAN", "program": "dft", "energy_above_hull_meV_per_atom": 0, "magnetic_order": "none"}, "notes_on_the_results": {"notes": ["Of the 5.55 that the ions add to the mean permittivity, 1.09 comes from the vibration at 231 cm⁻¹ (kinetic energy 69% O and 31% Ca), 0.86 from that at 277 cm⁻¹ (76% O and 24% Ca) and 0.83 from that at 302 cm⁻¹ (73% O and 27% Ca). The lowest vibration that adds 0.1 or more is at 208 cm⁻¹ (80% O and 20% Ca), and adds 0.22. The polar vibrations' mean frequency, weighted by what each adds and taken over inverse squares, is 272 cm⁻¹.", "The lowest optical vibration's kinetic energy is 63% Ca and 37% O, and the highest one's 100% O."]}, "run_times": {"this_property": ["r²SCAN DFPT Γ-point phonons, permittivity and Born charges with their ground state (12 atoms, 60 k-points, further k-points of its own for the field's response): 19 s on 16 vCPUs (AMD EPYC)."]}}